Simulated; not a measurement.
{"formula": "K2ZnSiO4", "space_group": "Pca2_1", "property": "electric field gradients and quadrupole couplings", "method": {"name": "r²SCAN", "program": "dft", "known_error": "In our tests on 74 crystals, 83 quadrupole couplings of various elements lay typically 10% from the measured ones, and within 25% four times in five, though small ones can be far off."}, "notes": ["The gradients are for atoms at rest. Vzz is the tensor's principal value of largest size. A coupling is the size of eQVzz/h, for the isotope's tabulated quadrupole moment Q (Stone, IAEA, INDC(NDS)-0833, 2021). A site's number counts its element's sites in the structure's order.", "The remaining notes are on the crystal's structure and ground state.", "The gap in r²SCAN is typically 20 to 30% too narrow, by our tests."], "caution": "Some of these results are doubtful; see the notes after them.", "structure": {"cell": {"a": 10.862, "b": 5.408, "c": 15.617}, "sites": [["K", "4a", 0.017, 0.0055, 0], ["K", "4a", 0.0153, 0.5059, 0.3761], ["K", "4a", 0.2345, 0.5548, 0.7524], ["K", "4a", 0.239, 0.0517, 0.6209], ["Zn", "4a", 0.0085, 0.5089, 0.1264], ["Zn", "4a", 0.2413, 0.0374, 0.8741], ["Si", "4a", 0.0072, 0.0107, 0.2491], ["Si", "4a", 0.2349, 0.533, 0.5026], ["O", "4a", 0.0127, 0.2824, 0.727], ["O", "4a", 0.0253, 0.8293, 0.6628], ["O", "4a", 0.0835, 0.9159, 0.829], ["O", "4a", 0.1051, 0.4071, 0.5341], ["O", "4a", 0.1497, 0.0732, 0.2766], ["O", "4a", 0.1756, 0.5666, 0.0859], ["O", "4a", 0.2042, 0.8036, 0.4609], ["O", "4a", 0.2036, 0.3516, 0.9304]], "relaxed_in": "r²SCAN", "starting_structure": "a calculated one from the Materials Project"}, "values": {"sites": {"K1": {"Vzz_1e21_V_per_m2": -1.67, "asymmetry": 0.46, "isotope": "39K", "quadrupole_coupling_size_MHz": 2.44, "highest_NQR_line_MHz": 1.26}, "K2": {"Vzz_1e21_V_per_m2": -2.12, "asymmetry": 0.47, "isotope": "39K", "quadrupole_coupling_size_MHz": 3.1, "highest_NQR_line_MHz": 1.6}, "K3": {"Vzz_1e21_V_per_m2": 1.38, "asymmetry": 0.86, "isotope": "39K", "quadrupole_coupling_size_MHz": 2.02, "highest_NQR_line_MHz": 1.13}, "K4": {"Vzz_1e21_V_per_m2": 1.97, "asymmetry": 0.6, "isotope": "39K", "quadrupole_coupling_size_MHz": 2.87, "highest_NQR_line_MHz": 1.52}, "Zn1": {"Vzz_1e21_V_per_m2": 1.28, "asymmetry": 0.04, "Vzz_axis": "at 52° to its shortest bond (to O)", "isotope": "67Zn", "quadrupole_coupling_size_MHz": 3.77, "highest_NQR_line_MHz": 1.13}, "Zn2": {"Vzz_1e21_V_per_m2": -1.6, "asymmetry": 0.58, "Vzz_axis": "at 17° to its shortest bond (to O)", "isotope": "67Zn", "quadrupole_coupling_size_MHz": 4.72, "highest_NQR_line_MHz": 1.34}, "Si1": {"Vzz_1e21_V_per_m2": 0.47, "asymmetry": 0.11}, "Si2": {"Vzz_1e21_V_per_m2": 0.38, "asymmetry": 0.93}, "O1": {"Vzz_1e21_V_per_m2": 6.19, "asymmetry": 0.08, "isotope": "17O", "quadrupole_coupling_size_MHz": 3.83, "highest_NQR_line_MHz": 1.15}, "O2": {"Vzz_1e21_V_per_m2": 6.12, "asymmetry": 0.13, "isotope": "17O", "quadrupole_coupling_size_MHz": 3.79, "highest_NQR_line_MHz": 1.13}, "O3": {"Vzz_1e21_V_per_m2": 6.32, "asymmetry": 0.12, "isotope": "17O", "quadrupole_coupling_size_MHz": 3.91, "highest_NQR_line_MHz": 1.17}, "O4": {"Vzz_1e21_V_per_m2": 6.35, "asymmetry": 0.33, "isotope": "17O", "quadrupole_coupling_size_MHz": 3.93, "highest_NQR_line_MHz": 1.15}, "O5": {"Vzz_1e21_V_per_m2": 6.4, "asymmetry": 0.19, "isotope": "17O", "quadrupole_coupling_size_MHz": 3.96, "highest_NQR_line_MHz": 1.18}, "O6": {"Vzz_1e21_V_per_m2": 6.26, "asymmetry": 0.17, "isotope": "17O", "quadrupole_coupling_size_MHz": 3.87, "highest_NQR_line_MHz": 1.16}, "O7": {"Vzz_1e21_V_per_m2": 6.67, "asymmetry": 0.11, "isotope": "17O", "quadrupole_coupling_size_MHz": 4.13, "highest_NQR_line_MHz": 1.24}, "O8": {"Vzz_1e21_V_per_m2": 6.46, "asymmetry": 0.09, "isotope": "17O", "quadrupole_coupling_size_MHz": 4.0, "highest_NQR_line_MHz": 1.2}}}, "ground_state": {"method": "r²SCAN", "program": "dft", "energy_above_hull_meV_per_atom": 0, "magnetic_order": "none"}, "notes_on_the_results": {"notes": ["Where the asymmetry is near 1, Vzz's sign and axis say little."]}, "run_times": {"this_property": ["r²SCAN single point with electric field gradients (64 atoms, 48 k-points): 41 s on 16 vCPUs (AMD EPYC)."]}}